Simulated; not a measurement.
{"formula": "C10H13NO", "space_group": "P1", "property": "electric field gradients and quadrupole couplings", "method": {"name": "r²SCAN+rVV10", "program": "dft", "known_error": "In our tests on 74 crystals, 83 quadrupole couplings of various elements lay typically 10% from the measured ones, and within 25% four times in five, though small ones can be far off."}, "notes": ["The gradients are for atoms at rest. Vzz is the tensor's principal value of largest size. A coupling is the size of eQVzz/h, for the isotope's tabulated quadrupole moment Q (Stone, IAEA, INDC(NDS)-0833, 2021). A site's number counts its element's sites in the structure's order.", "Our tests had no ²H, and no ¹⁴N in a molecule. Where water or a CH₃, NH₃ or NH₄ group turns, a measured coupling is an average, and can be far smaller.", "The remaining notes are on the crystal's structure and ground state.", "In a crystal of molecules, the gap in r²SCAN+rVV10 was typically 35 to 45% narrower than by G₀W₀ in our tests."], "values": {"sites": {"C1": {"Vzz_1e21_V_per_m2": 0.59, "asymmetry": 0.39}, "C2": {"Vzz_1e21_V_per_m2": 2.96, "asymmetry": 0.13}, "C3": {"Vzz_1e21_V_per_m2": 0.76, "asymmetry": 0.69}, "C4": {"Vzz_1e21_V_per_m2": 2.5, "asymmetry": 0.63}, "C5": {"Vzz_1e21_V_per_m2": -0.64, "asymmetry": 0.59}, "C6": {"Vzz_1e21_V_per_m2": 3.17, "asymmetry": 0.07}, "C7": {"Vzz_1e21_V_per_m2": 3.97, "asymmetry": 0.41}, "C8": {"Vzz_1e21_V_per_m2": 2.87, "asymmetry": 0.09}, "C9": {"Vzz_1e21_V_per_m2": 0.84, "asymmetry": 0.65}, "C10": {"Vzz_1e21_V_per_m2": 0.59, "asymmetry": 0.36}, "C11": {"Vzz_1e21_V_per_m2": 3.93, "asymmetry": 0.38}, "C12": {"Vzz_1e21_V_per_m2": 2.62, "asymmetry": 0.25}, "C13": {"Vzz_1e21_V_per_m2": 2.94, "asymmetry": 0.17}, "C14": {"Vzz_1e21_V_per_m2": -0.73, "asymmetry": 0.49}, "C15": {"Vzz_1e21_V_per_m2": 2.92, "asymmetry": 0.19}, "C16": {"Vzz_1e21_V_per_m2": 2.53, "asymmetry": 0.59}, "C17": {"Vzz_1e21_V_per_m2": 2.6, "asymmetry": 0.26}, "C18": {"Vzz_1e21_V_per_m2": 2.97, "asymmetry": 0.13}, "C19": {"Vzz_1e21_V_per_m2": 2.85, "asymmetry": 0.1}, "C20": {"Vzz_1e21_V_per_m2": 3.16, "asymmetry": 0.07}, "H1": {"Vzz_1e21_V_per_m2": 2.85, "asymmetry": 0.07, "isotope": "2H", "quadrupole_coupling_size_MHz": 0.197, "highest_NQR_line_MHz": 0.151}, "H2": {"Vzz_1e21_V_per_m2": 2.73, "asymmetry": 0.03, "isotope": "2H", "quadrupole_coupling_size_MHz": 0.188, "highest_NQR_line_MHz": 0.143}, "H3": {"Vzz_1e21_V_per_m2": 2.88, "asymmetry": 0.05, "isotope": "2H", "quadrupole_coupling_size_MHz": 0.199, "highest_NQR_line_MHz": 0.152}, "H4": {"Vzz_1e21_V_per_m2": 2.7, "asymmetry": 0.03, "isotope": "2H", "quadrupole_coupling_size_MHz": 0.187, "highest_NQR_line_MHz": 0.141}, "H5": {"Vzz_1e21_V_per_m2": 2.87, "asymmetry": 0.03, "isotope": "2H", "quadrupole_coupling_size_MHz": 0.198, "highest_NQR_line_MHz": 0.15}, "H6": {"Vzz_1e21_V_per_m2": 2.82, "asymmetry": 0.03, "isotope": "2H", "quadrupole_coupling_size_MHz": 0.195, "highest_NQR_line_MHz": 0.147}, "H7": {"Vzz_1e21_V_per_m2": 2.94, "asymmetry": 0.19, "isotope": "2H", "quadrupole_coupling_size_MHz": 0.203, "highest_NQR_line_MHz": 0.162}, "H8": {"Vzz_1e21_V_per_m2": 2.73, "asymmetry": 0.03, "isotope": "2H", "quadrupole_coupling_size_MHz": 0.189, "highest_NQR_line_MHz": 0.143}, "H9": {"Vzz_1e21_V_per_m2": 2.87, "asymmetry": 0.05, "isotope": "2H", "quadrupole_coupling_size_MHz": 0.198, "highest_NQR_line_MHz": 0.151}, "H10": {"Vzz_1e21_V_per_m2": 2.79, "asymmetry": 0.02, "isotope": "2H", "quadrupole_coupling_size_MHz": 0.193, "highest_NQR_line_MHz": 0.146}, "H11": {"Vzz_1e21_V_per_m2": 2.87, "asymmetry": 0.02, "isotope": "2H", "quadrupole_coupling_size_MHz": 0.198, "highest_NQR_line_MHz": 0.15}, "H12": {"Vzz_1e21_V_per_m2": 2.85, "asymmetry": 0.06, "isotope": "2H", "quadrupole_coupling_size_MHz": 0.197, "highest_NQR_line_MHz": 0.151}, "H13": {"Vzz_1e21_V_per_m2": 2.79, "asymmetry": 0.03, "isotope": "2H", "quadrupole_coupling_size_MHz": 0.193, "highest_NQR_line_MHz": 0.146}, "H14": {"Vzz_1e21_V_per_m2": 2.89, "asymmetry": 0.07, "isotope": "2H", "quadrupole_coupling_size_MHz": 0.2, "highest_NQR_line_MHz": 0.153}, "H15": {"Vzz_1e21_V_per_m2": 2.91, "asymmetry": 0.06, "isotope": "2H", "quadrupole_coupling_size_MHz": 0.201, "highest_NQR_line_MHz": 0.154}, "H16": {"Vzz_1e21_V_per_m2": 2.91, "asymmetry": 0.06, "isotope": "2H", "quadrupole_coupling_size_MHz": 0.201, "highest_NQR_line_MHz": 0.154}, "H17": {"Vzz_1e21_V_per_m2": 2.69, "asymmetry": 0.01, "isotope": "2H", "quadrupole_coupling_size_MHz": 0.186, "highest_NQR_line_MHz": 0.14}, "H18": {"Vzz_1e21_V_per_m2": 2.89, "asymmetry": 0.07, "isotope": "2H", "quadrupole_coupling_size_MHz": 0.2, "highest_NQR_line_MHz": 0.153}, "H19": {"Vzz_1e21_V_per_m2": 2.85, "asymmetry": 0.2, "isotope": "2H", "quadrupole_coupling_size_MHz": 0.197, "highest_NQR_line_MHz": 0.158}, "H20": {"Vzz_1e21_V_per_m2": 2.81, "asymmetry": 0.03, "isotope": "2H", "quadrupole_coupling_size_MHz": 0.194, "highest_NQR_line_MHz": 0.147}, "H21": {"Vzz_1e21_V_per_m2": 2.91, "asymmetry": 0.07, "isotope": "2H", "quadrupole_coupling_size_MHz": 0.201, "highest_NQR_line_MHz": 0.154}, "H22": {"Vzz_1e21_V_per_m2": 3.43, "asymmetry": 0.16, "isotope": "2H", "quadrupole_coupling_size_MHz": 0.237, "highest_NQR_line_MHz": 0.187}, "H23": {"Vzz_1e21_V_per_m2": 2.8, "asymmetry": 0.03, "isotope": "2H", "quadrupole_coupling_size_MHz": 0.193, "highest_NQR_line_MHz": 0.146}, "H24": {"Vzz_1e21_V_per_m2": 3.36, "asymmetry": 0.16, "isotope": "2H", "quadrupole_coupling_size_MHz": 0.232, "highest_NQR_line_MHz": 0.184}, "H25": {"Vzz_1e21_V_per_m2": 2.68, "asymmetry": 0.01, "isotope": "2H", "quadrupole_coupling_size_MHz": 0.185, "highest_NQR_line_MHz": 0.139}, "H26": {"Vzz_1e21_V_per_m2": 2.92, "asymmetry": 0.06, "isotope": "2H", "quadrupole_coupling_size_MHz": 0.201, "highest_NQR_line_MHz": 0.154}, "O1": {"Vzz_1e21_V_per_m2": -13.2, "asymmetry": 0.54, "isotope": "17O", "quadrupole_coupling_size_MHz": 8.17, "highest_NQR_line_MHz": 2.33}, "O2": {"Vzz_1e21_V_per_m2": -13.1, "asymmetry": 0.53, "isotope": "17O", "quadrupole_coupling_size_MHz": 8.11, "highest_NQR_line_MHz": 2.32}, "N1": {"Vzz_1e21_V_per_m2": -6.27, "asymmetry": 0.27, "Vzz_axis": "at 89° to the line to its nearest atom, an H", "isotope": "14N", "quadrupole_coupling_size_MHz": 3.1, "highest_NQR_line_MHz": 2.54}, "N2": {"Vzz_1e21_V_per_m2": -5.97, "asymmetry": 0.33, "Vzz_axis": "at 90° to the line to its nearest atom, an H", "isotope": "14N", "quadrupole_coupling_size_MHz": 2.95, "highest_NQR_line_MHz": 2.46}}}, "structure": {"cell": {"a": 5.194, "b": 9.316, "c": 9.653, "alpha": 94.76, "beta": 104.43, "gamma": 105.5}, "sites": [["C", "1a", 0, 0, 0], ["C", "1a", -0.0077, 0.143, 0.3704], ["C", "1a", 0.0304, 0.1455, 0.9366], ["C", "1a", 0.0888, 0.4237, 0.2757], ["C", "1a", 0.1437, 0.5744, 0.2218], ["C", "1a", 0.2581, 0.2454, 0.4136], ["C", "1a", 0.2777, 0.7012, 0.3514], ["C", "1a", 0.3059, 0.3847, 0.3667], ["C", "1a", 0.3315, 0.5834, 0.121], ["C", "1a", 0.3919, 0.7319, 0.0634], ["C", "1a", 0.6054, 0.0326, 0.7149], ["C", "1a", 0.6636, 0.4127, 0.831], ["C", "1a", 0.7039, 0.5515, 0.7828], ["C", "1a", 0.754, 0.1591, 0.8441], ["C", "1a", 0.7748, 0.1812, 0.2809], ["C", "1a", 0.7931, 0.3096, 0.79], ["C", "1a", 0.8228, 0.3204, 0.2334], ["C", "1a", 0.8758, 0.5899, 0.6937], ["C", "1a", 0.9635, 0.3488, 0.6992], ["C", "1a", 1.005, 0.4877, 0.6517], ["H", "1a", 0.0656, 0.2708, 0.6644], ["H", "1a", 0.1169, 0.2416, 0.0249], ["H", "1a", 0.1388, 0.5155, 0.5816], ["H", "1a", 0.1792, 0.1572, 0.8724], ["H", "1a", 0.2003, -0.0027, 0.0676], ["H", "1a", 0.2006, 0.7471, -0.0027], ["H", "1a", 0.1919, 0.8402, 0.497], ["H", "1a", 0.2294, 0.4901, 0.0307], ["H", "1a", 0.4291, 0.2177, 0.4848], ["H", "1a", 0.4911, 0.8274, 0.1517], ["H", "1a", 0.532, 0.7353, -0.0044], ["H", "1a", 0.5135, 0.4642, 0.4026], ["H", "1a", 0.525, 0.5647, 0.1808], ["H", "1a", 0.5284, 0.3838, 0.9004], ["H", "1a", 0.5659, 0.1032, 0.249], ["H", "1a", 0.5974, 0.6289, 0.8135], ["H", "1a", 0.6105, 0.1509, 0.9111], ["H", "1a", 0.6512, 0.3491, 0.1637], ["H", "1a", 0.6713, 0.8913, 0.5624], ["H", "1a", 0.8585, 0.9902, 0.0677], ["H", "1a", 0.9076, 0.6982, 0.6566], ["H", "1a", 0.8986, 0.7228, 0.3664], ["H", "1a", 0.9206, 0.901, 0.9153], ["H", "1a", 0.9738, 0.0057, 0.6893], ["H", "1a", 0.9443, 0.5871, 0.1618], ["H", "1a", 0.9546, 0.0344, 0.407], ["O", "1a", 0.3463, 0.9913, 0.6686], ["O", "1a", 0.5349, 0.7448, 0.4045], ["N", "1a", 0.1091, 0.7599, 0.4058], ["N", "1a", 0.7629, 0.973, 0.6525]], "relaxed_in": "r²SCAN+rVV10", "starting_structure": "a measured one from the Crystallography Open Database"}, "ground_state": {"method": "r²SCAN+rVV10", "program": "dft", "energy_above_hull_meV_per_atom": 106, "magnetic_order": "none"}, "notes_on_the_results": {"notes": ["By Löwdin's projections, N1's p orbital along the axis of Vzz holds 1.63 electrons, and the two across it 1.30 each on average; N2's p orbital along the axis of Vzz holds 1.62 electrons, and the two across it 1.30 each on average. These counts move charge from anions to cations, so they compare only between sites with like neighbours, and to about 0.03 electron. In our tests such counts followed large changes of a gradient, but not always those of about 10%.", "The remaining notes are on the crystal's structure and ground state.", "Its volume ends 6% smaller than in the measured structure from which it began. The calculation leaves out thermal and zero-point expansion."]}, "run_times": {"this_property": ["r²SCAN+rVV10 single point with electric field gradients (50 atoms, 96 k-points): 29 s on 16 vCPUs (AMD EPYC).", "r²SCAN+rVV10 single point (50 atoms, 96 k-points): 44 s on 16 vCPUs (AMD EPYC).", "Together these used 19 vCPU-minutes."]}}